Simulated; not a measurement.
{"formula": "Fe2CoPt3", "space_group": "Cmmm", "property": "magnetic ground state among collinear orders", "method": {"name": "r²SCAN", "program": "dft", "known_error": "On metals of V to Ni other than oxides and halides in our tests, it told rightly whether a magnet has a net moment or is an antiferromagnet in 82 of 96, made strong magnets' net moments 14% too large on average, and gave moments to 13 of 22 that have no magnetic order. Its competing phases and elements may have used any of our builds. Put on one zero, their energies agreed within 0.13 meV per atom in nine of ten, but about one magnetic run in fifty ended in another state."}, "notes": ["The moments are spins alone, and a site's is that within a sphere whose radius is about 0.4 of its atom's shortest bond.", "A label such as Fe1 counts that element's sites, in the structure's order.", "The values with spin–orbit coupling rest on a further run, with no atom moved and the spins started along c. All the others leave it out.", "Moments that are too large can reverse the polarisation's sign, as they do in iron.", "r²SCAN puts the magnetic metals Cr, Fe and Co too low in energy beside many of their compounds, so one that has been made can seem unstable, most of all where that element is among its competing phases.", "In our tests r²SCAN made most magnetic metals' net moments too large, a few by over half. A weak moment can be several times too large, and even a large one may not be real."], "caution": "Some of these results are doubtful; see the notes after them.", "values": {"magnetic_order": "ferromagnetic", "kind_of_order_is_decided_in_this_method": true, "net_moment_μB_per_formula_unit": 9.55, "magnetisation_T": 1.35, "site_moments_μB": {"Fe1": 3.28, "Fe2": 3.37, "Fe3": 3.28, "Co": 2.17, "Pt1": 0.39, "Pt2": 0.4}, "spin_polarisation_at_fermi_level_percent": -59, "with_spin_orbit": {"sizes_of_spin_moments_μB": {"Fe": 3.31, "Co": 2.18, "Pt": 0.39}, "net_spin_moment_μB_per_formula_unit": 9.59}, "without_it_on_the_same_k_points": {"sizes_of_spin_moments_μB": {"Fe": 3.32, "Co": 2.19, "Pt": 0.4}, "net_spin_moment_μB_per_formula_unit": 9.65}, "list_of_orders": [{"order": "parallel spins", "energy_meV_per_magnetic_atom": 0}, {"order": "spins opposed in none of the Co–Co pairs at 2.68 Å, none of the Fe1–Fe3 pairs at 2.71 Å and half of the Fe1–Fe2 pairs at 3.73 Å", "energy_meV_per_magnetic_atom": 19.8}, {"order": "spins opposed in none of the Co–Co pairs at 2.68 Å, none of the Fe1–Fe3 pairs at 2.71 Å and all of the Fe1–Fe2 pairs at 3.73 Å", "energy_meV_per_magnetic_atom": 24}, {"order": "Co opposed to Fe", "energy_meV_per_magnetic_atom": 100}, {"order": "spins opposed in all of the Co–Co pairs at 2.68 Å, half of the Fe1–Fe3 pairs at 2.71 Å and none of the Fe1–Fe2 pairs at 3.73 Å", "energy_meV_per_magnetic_atom": 101}]}, "structure": {"cell": {"a": 3.827, "b": 11.554, "c": 7.458}, "sites": [["Fe", "2a", 0, 0, 0], ["Fe", "2d", 0, 0, 0.5], ["Fe", "4i", 0, 0.3337, 0], ["Co", "4j", 0, 0.331, 0.5], ["Pt", "4l", 0, 0.5, 0.2517], ["Pt", "8n", 0, 0.1668, 0.252]], "relaxed_in": "r²SCAN", "starting_structure": "a calculated one from the Alexandria database"}, "ground_state": {"method": "r²SCAN", "program": "dft", "energy_above_hull_meV_per_atom": 24}, "notes_on_the_results": {"notes": ["By their coarse meshes of k-points, the list's energies can be several meV off.", "The polarisation is averaged over about 0.1 eV, and is negative since it favours the minority spin.", "This is the lowest state found from 38 collinear starts. The list's distances and energies, per Fe or Co atom, are from rougher runs with fewer k-points, on the structure relaxed from parallel spins. With the two compared states relaxed and with the full k-points, the best other state (spins opposed in none of the Co–Co pairs at 2.68 Å, none of Fe1–Fe3 at 2.71 Å and all of Fe1–Fe2 at 3.73 Å) lies 11.9 meV per Fe or Co atom higher. The list leaves out further states, from +57 up.", "The best other state, which lay at +24 meV per Fe or Co atom in the rougher runs, has relaxed into a structure that differs from the ground state's by a strain of up to 2.0% and shifts of up to 0.04 Å. A start with parallel spins that is relaxed from there reaches no clearly lower form."]}}